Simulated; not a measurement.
{"step": "SiHCl* → SiH* + Cl*", "face": "tetragonal MoSi₂(112)", "about": "Part of a network of reactions for the thermal atomic layer deposition of MoSi2 on itself. The slab was cut from the crystal at rev-vdW-DF2's lattice (a = 3.215, c = 7.867 Å), and is 8.3 Å thick, with its lowest 57% of atoms held and Si outermost. In rev-vdW-DF2 it had the lowest surface energy of 19 endings of 9 low-index faces that aren't polar, each in its smallest cell, at chemical potentials midway between those of the film's equilibria with its two neighbouring solids. In rev-vdW-DF2's tests of this slab with Cl, CO and an adatom, a finer k-mesh than the energies' moved an energy of adsorption by up to 0.02 eV (1.8%), a wider cell (where the site was the same) by 0.03 eV (2.3%), and more held layers by 0.09 eV (7.4%), where the percentages are of those energies' mean size. Its outer atoms shift off their symmetric places, in patterns that lie within 0.02 eV a cell of one another. The film is taken to be this form of the crystal, though it may grow in another, or be amorphous.", "method": "Plane-wave PAW DFT in our DFT code. rev-vdW-DF2 made the structures and vibrations, from starts that learned potentials proposed, and r²SCAN+rVV10, optB88-vdW and RPBE are single points on those structures. optB88-vdW is close kin to rev-vdW-DF2, so their agreement shows little, and RPBE has no dispersion, so it binds large fragments too weakly. A star marks what is adsorbed. Each fragment is alone in its cell on a clean face, where a film that grows is crowded and rough. Energies are electronic, with no zero-point energy unless they say so. The slab is Mo24Si60, with its lowest 48 atoms held, in a cell of 1.24 nm² by 25 Å, with a dipole correction. Its k-mesh is 2×2 shifted for structures and 3×3 for energies, which are extrapolated from a Gaussian smearing of 0.2 eV. Each energy had a search for lower electronic states. rev-vdW-DF2's also tested for a magnet, and the other methods have spin only where it found one. Wavenumbers are with the slab held still, so by the reduced mass the stretch of a bond to one of its atoms is too low, by up to about half where that atom is much the lighter. Reactants and products are each at their lowest found, and apart, from runs that aren't among those timed here. Atoms count as bonded within 1.22 times the sum of their covalent radii plus 0.1 Å, and hollows of different stacking aren't told apart.", "search": "The learned potential PET-MAD began 18 scans and 40 guesses with the bonds half made, and refined the lowest, which it also tried at 24 other places. Another learned potential climbed from 32 copies of the lowest tops. DFT tried 2 of the lowest paths, and a lower one may exist. Moves between sites and conformers are taken to be faster than the step. One calculator jumped between all these structures, which is the likely cause of any warning on its trajectory's energy.", "known_errors": ["Against 15 barriers of small molecules on Ru, Rh, Ir and NiAl, derived from measurements (three are those of functionals that match molecular beams, one of them RPBE), the mean absolute error was 0.41 eV (46% of the mean size) in rev-vdW-DF2, 0.50 (55%) in r²SCAN+rVV10, 0.35 (39%) in optB88-vdW and 0.16 (18%) in RPBE. On average rev-vdW-DF2 put the 7 from the gas 0.56 eV (77%) too low, the 5 splittings on the surface 0.29 eV (31%) too low and the 3 recombinations 0.28 eV (22%) too high. In rev-vdW-DF2, 29 differences between them of over 0.2 eV (0.87 on average) were 58% off, and 86% had the right sign. So rev-vdW-DF2 missed our pass mark (0.2 eV and 25%, with differences under 50% off and 85% right in sign). RPBE met it. Trends between faces are barely tested. No measured case had a halogen, a precursor or a large ligand, or was on Mo or a silicide.", "A random 162 steps were searched again on PET-MAD alone, about three times as hard and from another seed. In rev-vdW-DF2 its top was over 0.1 eV lower (about 14% of a typical barrier) in 24, and that much higher in 11. Only 10 of the lower ones were converged saddles that lead to the products, and those were at most 0.5 eV lower.", "As a test of the program alone, VASP made r²SCAN+rVV10 single points on the same structures for 1099 steps of smaller fragments without spin. Its barriers differed from our DFT code's by a mean 0.004 eV (0.6% of their mean size), and by at most 0.03."], "outcome": "The top is a saddle that was converged on DFT's forces, with a negative curvature along its mode. DFT relaxations from its two sides gave the structures before and after it. Those could stop at 0.05 eV/Å, so either may be a shelf and no true minimum.", "top_above_the_reactants_eV": {"rev-vdW-DF2": 0.25, "r²SCAN+rVV10": 0.34, "optB88-vdW": 0.28, "RPBE": 0.28, "range": "0.09 eV, 31% of their mean size (0.09 eV without RPBE)"}, "reaction_energy_eV": {"rev-vdW-DF2": -0.33, "r²SCAN+rVV10": -0.39, "optB88-vdW": -0.25, "RPBE": -0.37, "range": "0.14 eV, 42% of their mean size (0.14 eV without RPBE)", "signs": "agree"}, "rates": {"about": "By transition-state theory, at kT/h over the highest in free energy of the top and the two sides, with no tunnelling, diffusion or count of equivalent paths. Where two fragments meet, a constant is per site, and is to be multiplied by both coverages. The adsorbate's atoms vibrate harmonically on a rigid slab, with imaginary modes and those under 50 cm⁻¹ raised to that, which understates the entropy of what is loosely bound.", "°C": [200, 300, 400], "forward": {"rev-vdW-DF2_zero_point_change_to_the_top_eV": -0.02, "rev-vdW-DF2_prefactor_over_the_top_at_300_°C_per_s": "1.9e+12", "log10_rate_constant_per_s": {"rev-vdW-DF2": [9.8, 10.3, 10.6], "r²SCAN+rVV10": [8.9, 9.5, 9.9], "optB88-vdW": [9.5, 10.0, 10.4], "RPBE": [9.5, 10.0, 10.4], "range": [0.9, 0.8, 0.7], "range_without_RPBE": [0.9, 0.8, 0.7]}}, "backward": {"rev-vdW-DF2_zero_point_change_to_the_top_eV": 0.01, "rev-vdW-DF2_prefactor_over_the_top_at_300_°C_per_s": "2.4e+12", "log10_rate_constant_per_s": {"rev-vdW-DF2": [6.1, 7.2, 8.0], "r²SCAN+rVV10": [4.6, 5.9, 6.9], "optB88-vdW": [6.7, 7.7, 8.4], "RPBE": [5.4, 6.6, 7.5], "range": [2.1, 1.8, 1.5], "range_without_RPBE": [2.1, 1.8, 1.5]}}}, "in_rev-vdW-DF2": {"apart": {"SiHCl*": "Si to 1 Mo and 1 Si", "Cl*": "Cl to 1 Si", "SiH*": "Si to 1 Mo and 4 Si"}, "along_the_path": {"before": {"eV_against_the_top_on_the_structures_mesh": -0.17, "parting_Si1–Cl3_Å": 2.12, "bonded": "Si to 1 Mo and 2 Si"}, "top": {"eV_against_the_top_on_the_structures_mesh": 0.0, "parting_Si1–Cl3_Å": 2.28, "bonded": "Si to 1 Mo and 2 Si; Cl to 1 Si"}, "after": {"eV_against_the_top_on_the_structures_mesh": -0.66, "parting_Si1–Cl3_Å": 3.57, "bonded": "Si to 1 Mo and 2 Si; Cl to 1 Si"}}, "at_the_top": {"bonds_to_the_slab_Å": {"Si1–Si(s)": [2.36, 2.67], "Si1–Mo(s)": [2.5], "Cl3–Si(s)": [2.64]}, "own_bonds_Å": {"Si1–H2": 1.5, "Si1–Cl3": 2.28}, "bader_charge_e": -0.25, "bader_charges_e": {"Si1": 1.04, "H2": -0.61, "Cl3": -0.67}, "work_function_eV": {"clean": 4.58, "with_it": 4.7}, "d_band_centre_of_the_bonded_atoms_when_clean_eV": -0.28, "largest_move_of_a_slab_atom_Å": 0.38, "wavenumbers_cm-1": "60i 64 137 237 273 349 486 709 2100", "structure_Å": "Si1 0.00 0.00 1.27; H2 -0.82 0.85 2.19; Cl3 -0.34 -1.96 2.39; Mo(s) -0.05 -0.58 -1.16; Si(s) -0.87 1.80 -0.50; Si(s) 1.99 0.78 0.27; Si(s) -1.29 -2.41 -0.04"}}, "doubts": ["Some of these results are doubtful; see the notes after them."], "notes_on_the_results": {"doubts": ["SiH* moves distant atoms of the slab by up to 0.42 Å, so its energy may include a change of the face itself."]}, "run_times": ["a search for a fragment's poses with the learned potential PET-MAD (87 atoms): 292 s on 16 vCPUs (AMD EPYC).", "a search for a step's saddles with the learned potential PET-MAD (87 atoms): 732 s on 16 vCPUs (AMD EPYC).", "rev-vdW-DF2 search for a saddle and its ends in our DFT code, with the learned potential PET-MAD choosing the steps (87 atoms): 419 s on 16 vCPUs (AMD EPYC).", "rev-vdW-DF2 relaxation of a slab in our DFT code (84 atoms): 23 s on 16 vCPUs (AMD EPYC).", "rev-vdW-DF2 single point on a slab in our DFT code, with a search for lower electronic states, 3 runs (84 to 87 atoms): 16 to 272 s each on 16 vCPUs (AMD EPYC).", "r²SCAN+rVV10 single point on a slab in our DFT code, with a search for lower electronic states, 2 runs (84 to 87 atoms): 92 to 140 s each on 16 vCPUs (AMD EPYC).", "optB88-vdW single point on a slab in our DFT code, with a search for lower electronic states, 2 runs (84 to 87 atoms): 29 to 34 s each on 16 vCPUs (AMD EPYC).", "RPBE single point on a slab in our DFT code, with a search for lower electronic states, 2 runs (84 to 87 atoms): 32 to 41 s each on 16 vCPUs (AMD EPYC).", "searches for saddles and their ends with a learned potential, and not DFT (87 atoms): 19 s on one shared H100.", "rev-vdW-DF2 force constants of an adsorbate by finite differences in our DFT code (87 atoms): 217 s on 16 vCPUs (AMD EPYC)."]}